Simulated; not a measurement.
{"property": "capture of carriers at a defect's level", "host": "4H-SiC", "formula": "SiC", "space_group": "P6_3mc", "defect": "B on a site of C next to Be on a site of Si", "symbol": "B_C–Be_Si", "level": "(0/-1)", "lies_on": "the hexagonal site of Si and the quasi-cubic site of C", "series": ["Capture at the levels of B_C–Be_Si in 4H-SiC", "Capture at the (0/-1) level of B_C in 4H-SiC, alone and with a neighbouring defect", "Capture at the (0/-1) level of Be_Si in 4H-SiC, alone and with a neighbouring defect"], "method": "Every value is calculated by DFT, and not measured, in our plane-wave PAW DFT code. Each is under its method's name: the screened hybrid HSE06; DD-r²SCAN, which is r²SCAN with a share of 1/ε∞ = 0.151 of unscreened exact exchange; the middle-range hybrid HISS; or plain r²SCAN, whose gap is too narrow. The cell has 160 sites, on r²SCAN's lattice, with a shifted 2×2×2 k-mesh and smooth cutoffs centred on 390 eV (HSE06, DD-r²SCAN, HISS and r²SCAN). Each charge's start came from a search of many sites, shapes and spins in r²SCAN and HSE06, on an earlier build. HSE06 relaxed those starts. To find two states that a downhill path joins, one charge's structure is then given the other charge and relaxed. Each method relaxed both states at those spins, and followed each along the line through the minima, with closed shells kept unpolarised. Lower electronic states were searched for at both minima's structures, and not at the other points. The points take a looser SCF tolerance than the default, which moved a test's energy by under 0.2 meV. Where the carrier leaves its orbital on the defect, the difference of the two curves is extended as a straight line. Levels have Kumagai and Oba's correction (Phys. Rev. B 89, 195205), and count from that method's own band edges. The ions beyond the cell are added, as a second vibration that a point charge displaces, to the relaxation energies, Huang–Rhys factors, light, barriers and cross-sections. Cross-sections follow Alkauskas, Yan and Van de Walle (Phys. Rev. B 90, 075202), on each method's anharmonic curves. All take HSE06's electron–phonon coupling with the bands within 26 meV of the edge, uncorrected for the cell's charge, and a point charge's Sommerfeld factor at HSE06's harmonic mean mass. That analysis is by our own code. There is no spin–orbit coupling, dispersion term, vibrational entropy or narrowing of the gap by vibrations.", "lab_check": {"result": "This kind missed most of the marks that were set before it was compared with measurements. Only its levels passed. The figures are HSE06's, mostly for Si, Ge and GaN, and no gate oxide or silicon nitride was checked.", "levels": "Passed in HSE06 and DD-r²SCAN, and missed in the other two. 55 of 57 were found, and missed by 0.13 eV on average (10% of the gap), and by up to 0.67. DD-r²SCAN's missed by 0.13, HISS's by 0.18 and r²SCAN's by 0.28. Differences within a host missed by 0.14 eV, which is 90% of their mean size, though those over 0.2 eV had the right sign in 93% of pairs. The only three in oxides (Ga₂O₃ and ZnO) were all about 0.4 eV too shallow (34 to 71% of their depth). HSE06's gaps of GaN and AlN are 8% too narrow, and the other hybrids' 5 to 16% too wide. Oxides' gaps may be further off.", "relaxation_energies": "Missed. 20 were too large by 0.17 eV on average (53% of the measured mean), as an offset and not a factor, and the other hybrids' were larger still. In GaN about 0.07 eV of that comes from how the measured ones are defined. Changes within a host were good to 28%, and those over 0.1 eV had the right sign in 96% of pairs. Ten phonon energies were 37% too low, largely as they leave out the ions beyond the cell.", "light": "Missed. All 16 energies were too low, by 0.45 eV on average (17%; DD-r²SCAN's missed by 12% and HISS's by 11%) and by up to 1.3 in ZnO, though changes over 0.2 eV within a host all had the right sign. Ten widths in GaN were within 11% on average, but their order was unreliable.", "cross_sections": "Missed badly. 30 of 44 got a value. The 16 that release under three times their relaxation energy were off by a median factor of 10, and by up to 10⁵. The other 14 were off by a median factor of about 6,000, and by up to 10¹⁰ or more, nearly all too low, as were all 7 at attractive centres.", "barriers": "Missed. The cross-sections' own had a value for only 11, which missed by 0.02 eV on average, or as much as their size. Of the 16 classical barriers on the curves, 8 were under 0.1 eV, and the rest were 0.12 to 2.3 eV. So a high barrier or a small cross-section here doesn't show that the real capture is slow."}, "known_error": "A random sample, of 69 levels of 25 defects, was repeated in HSE06 in a cell about twice as large, at one k-point. In gaps over 2 eV the levels moved by 0.3% of the gap on average, the relaxation energies by 1.5% of their mean and the barriers by 5% of theirs. In narrower gaps those were 1.3%, 7% and 27%, the last mostly in a few cases. Cross-sections typically moved under twofold, but at worst by over 10⁵ (in Ge). By the later, fuller set of those repeats, about one in nine distances between the minima, and one in seven Huang–Rhys factors, moved by 10% or more. Searching 26 crossings in all coordinates changed their barriers by about 20% of their mean, and lowered 5 by over 0.1 eV. In a small cell, VASP's HSE06 repeated 172 sums of the two relaxation energies to 0.3% of their mean in the wider gaps, and to 0.5% in the narrower. In one more it ended in another electronic state, and was 55% higher. A barrier that rests on an extended curve is rough. Searching 61 defects again, with three times the random moves, found a lower state at 7 of their 183 stable charges (4%).", "definitions": "Q is the mass-weighted distance along the straight line from the higher charge's minimum (x = 0) to the lower's (x = 1). A charge's relaxation energy is its energy at the other's structure above its own minimum. Its phonon energy is from the cell's curvature along Q about that minimum, and its Huang–Rhys factor counts the phonons in its relaxation. A barrier on the curves is the least classical energy at which the two states meet, with the carrier at its band's edge. Tunnelling or a crossing off the line can make a real activation energy far lower, and a repulsive centre's field adds to it. Marcus's is (released − λ)²/4λ, for the mean relaxation energy λ, where the two are within twofold. A capture is inverted if it releases more than the final charge's relaxation energy. Light's energies are vertical ones, between the level and that band's edge. They're given where they lie in the gap and both charges keep the carrier on the defect, and don't show that it glows. A width is at half height, for a Gaussian. It takes one vibration along the line for all those in the cell, and so is narrower than they would give wherever soft and stiff ones both take part. A cross-section is for direct capture by many phonons alone, into one final structure, and is the coefficient over √(3kT/m), with the density-of-states mass. It leaves out capture through excited or hydrogen-like states, other vibrations, Auger capture and light, so a real one can be far larger. The carrier is taken to be in its band, though many oxides trap holes by themselves. A host's atom between the sites, with an empty site beside it, has sometimes just swung aside by about 1 Å, with its bonds whole. A small v is a vacancy.", "notes_with_values_in_HSE06_unless_they_name_another_method": ["Some of these results are doubtful; see the notes after them."], "band_gap_eV": {"HSE06": 3.14, "DD-r²SCAN": 3.5, "HISS": 3.68, "r²SCAN": 2.61}, "level_above_valence_band_eV": {"HSE06": 0.34, "DD-r²SCAN": 0.47, "HISS": 0.4, "r²SCAN": 0.22}, "distance_between_the_minima_u½Å": {"HSE06": 0.53, "DD-r²SCAN": 0.52, "HISS": 0.7, "r²SCAN": 0.34}, "longest_move_of_an_atom_Å": {"HSE06": 0.07, "DD-r²SCAN": 0.06, "HISS": 0.07, "r²SCAN": 0.04}, "part_of_each_relaxation_energy_from_ions_beyond_the_cell_eV": 0.09, "states": [{"charge": 0, "net_spin_μB": 1, "structure_in_HSE06": "One B lies on a 4-fold site of C, with 3 Si at 1.93 to 1.98 Å and 1 Be at 2.45 Å. One Be lies 0.40 Å from a 4-fold site of Si, with 3 C at 1.77 to 1.81 Å. Those two atoms are 2.45 Å apart.", "relaxation_is_a_rough_one_from_an_extended_curve_in": "r²SCAN", "relaxation_energy_eV": {"HSE06": 0.18, "DD-r²SCAN": 0.19, "HISS": 0.25, "r²SCAN": 0.13}, "phonon_energy_meV": {"HSE06": 55, "DD-r²SCAN": 56, "HISS": 59, "r²SCAN": 56}, "Huang_Rhys_factor": {"HSE06": 2.5, "DD-r²SCAN": 2.5, "HISS": 3.4, "r²SCAN": 1.5}}, {"charge": -1, "net_spin_μB": 0, "structure_in_HSE06": "One B lies on a 4-fold site of C, with 3 Si at 1.92 to 1.93 Å and 1 Be at 2.50 Å. One Be lies 0.40 Å from a 4-fold site of Si, with 3 C at 1.79 to 1.80 Å. Those two atoms are 2.50 Å apart.", "relaxation_energy_eV": {"HSE06": 0.25, "DD-r²SCAN": 0.25, "HISS": 0.39, "r²SCAN": 0.15}, "phonon_energy_meV": {"HSE06": 70, "DD-r²SCAN": 71, "HISS": 72, "r²SCAN": 68}, "Huang_Rhys_factor": {"HSE06": 3.0, "DD-r²SCAN": 3.0, "HISS": 4.9, "r²SCAN": 1.7}}], "electron_capture": {"reaction": "B_C–Be_Si(0) + e⁻ → B_C–Be_Si(-1)", "centre": "neutral", "energy_released_eV": {"HSE06": 2.8, "DD-r²SCAN": 3.03, "HISS": 3.28, "r²SCAN": 2.39}, "barrier_rests_on_an_extended_curve_in": "r²SCAN", "barrier_on_the_curves_eV": {"HSE06": "over 2.5", "DD-r²SCAN": "over 2.5", "HISS": "over 2.5", "r²SCAN": "over 2.5"}, "Marcus's_barrier_eV": {"HSE06": "over 2.5", "DD-r²SCAN": "over 2.5", "HISS": "over 2.5", "r²SCAN": "over 2.5"}, "emitted_light_eV": {"HSE06": 2.56, "DD-r²SCAN": 2.78, "HISS": 2.89, "r²SCAN": 2.24}, "its_width_at_0_K_eV": {"HSE06": 0.37, "DD-r²SCAN": 0.37, "HISS": 0.45, "r²SCAN": 0.3}, "absorbed_light_that_frees_the_carrier_eV": {"HSE06": 2.99, "DD-r²SCAN": 3.22, "HISS": 3.52}, "doubts_on_the_cross_section": "In HSE06 the capture releases over three times its relaxation energy, where one vibration gives far too little, and other routes usually take over.", "direct_multiphonon_cross_section_at_300_K_cm²": {"HSE06": "under 1e-24", "DD-r²SCAN": "under 1e-24", "HISS": "under 1e-24", "r²SCAN": "under 1e-24"}, "in_HSE06": {"coupling_eV_per_u½Å": 0.0099, "coupling_taken_at": "B_C–Be_Si(-1)", "Sommerfeld_factor_at_300_K": 1.0}}, "hole_capture": {"reaction": "B_C–Be_Si(-1) + h⁺ → B_C–Be_Si(0)", "centre": "attractive", "energy_released_eV": {"HSE06": 0.34, "DD-r²SCAN": 0.47, "HISS": 0.4, "r²SCAN": 0.22}, "barrier_rests_on_an_extended_curve_in": "HSE06, DD-r²SCAN, HISS and r²SCAN", "barrier_on_the_curves_eV": {"HSE06": 0.04, "HISS": 0.04, "r²SCAN": 0.01}, "Marcus's_barrier_eV": {"HSE06": 0.02, "DD-r²SCAN": 0.07, "HISS": 0.01, "r²SCAN": 0.01}, "emitted_light_eV": {"HSE06": 0.15, "DD-r²SCAN": 0.28, "HISS": 0.16}, "absorbed_light_that_frees_the_carrier_eV": {"HSE06": 0.58, "DD-r²SCAN": 0.72, "HISS": 0.79, "r²SCAN": 0.37}, "doubts_on_the_cross_section": "A value over 2.6e-14 cm² passes what s-wave scattering allows at 300 K, so it only shows that the capture is very fast.", "direct_multiphonon_cross_section_at_300_K_cm²": {"HSE06": 7.8e-13, "DD-r²SCAN": 2.9e-13, "HISS": 1.2e-12, "r²SCAN": 5.6e-13}, "its_range_among_the_hybrids_in_decades": 0.6, "in_HSE06": {"coupling_eV_per_u½Å": 0.24, "coupling_taken_at": "B_C–Be_Si(0)", "Sommerfeld_factor_at_300_K": 13.0, "coefficient_at_300_K_cm³_per_s": 7.1e-06, "cross_section_cm²": {"150 K": 1.5e-12, "450 K": 5.5e-13}, "its_activation_energy_near_300_K_eV": -0.02}}, "agreement_between_methods": {"the_level_lies": {"in the gap's lower half": "HSE06, DD-r²SCAN, HISS and r²SCAN"}, "the_lower_barrier_on_the_curves_is": {"the hole's": "HSE06, DD-r²SCAN, HISS and r²SCAN"}, "the_electron's_capture_is": {"inverted": "HSE06, DD-r²SCAN, HISS and r²SCAN"}, "the_hole's_capture_is": {"inverted": "HSE06, DD-r²SCAN, HISS and r²SCAN"}, "range_of_λ_among_the_hybrids_as_percent_of_its_mean": 41}, "atoms_in_HSE06": {"orbital_that_takes_the_carrier": "By Löwdin's projections at x = 0.5 and one k-point, which can make like atoms differ, it has 17% on B1 (mostly p), 8% on C2 (mostly p) and 8% on C3 (mostly p), and 15% on the half of the atoms that is furthest from the defect.", "bonds_and_near_distances_that_change_most_Å_from_0_to_-1": ["Si3–B1 1.982 → 1.925", "Si2–B1 1.980 → 1.925", "C1–Be1 1.772 → 1.796", "Si4–C4 1.888 → 1.864", "Si3–C5 1.858 → 1.882", "Si2–C6 1.858 → 1.882"], "columns": "atom | place at x = 0, in Å from the defect's middle | move to x = 1, in Å | moments at x = 0 and 1, in μB | Bader charges likewise", "nearest_atoms": ["B1 | 0.00 -1.14 -0.45 | 0.00 -0.06 0.02 | 0.17 0.00 | -1.74 -2.00", "Be1 | 0.00 1.14 0.45 | 0.00 0.01 -0.03 | 0.01 0.00 | 1.64 1.65", "C1 | 0.00 0.77 2.18 | 0.00 0.00 -0.01 | 0.01 0.00 | -2.87 -2.88", "C2 | 1.54 1.65 -0.36 | 0.00 0.00 0.01 | 0.06 0.00 | -2.81 -2.88", "C3 | -1.54 1.65 -0.36 | 0.00 0.00 0.01 | 0.06 0.00 | -2.81 -2.88", "Si1 | 0.00 -0.96 -2.37 | 0.00 0.00 0.03 | 0.02 0.00 | 2.77 2.76", "Si2 | 1.64 -1.92 0.36 | -0.01 0.02 -0.03 | 0.07 0.00 | 2.71 2.73", "Si3 | -1.64 -1.92 0.36 | 0.01 0.02 -0.03 | 0.07 0.00 | 2.71 2.73", "C4 | -3.10 -0.99 -0.35 | -0.03 0.00 0.01 | 0.05 0.00 | -2.82 -2.87", "C5 | -1.56 -1.90 2.22 | -0.01 0.00 0.00 | 0.02 0.00 | -2.85 -2.87", "C6 | 1.56 -1.90 2.22 | 0.00 0.00 0.00 | 0.02 0.00 | -2.85 -2.87", "Si4 | -4.64 -1.89 0.28 | 0.00 0.01 0.00 | 0.01 0.00 | 2.85 2.86"]}, "curves_in_HSE06": {"columns": "x | Q in u½Å | the cell's energy in eV above its own minimum, of B_C–Be_Si(0) | of B_C–Be_Si(-1). Brackets mark a point that the curve leaves out, as one charge's electrons are changing their state there or before it, and a dash one that wasn't obtained.", "points": ["-4.78 | -2.51 | 2.591 | 4.784", "-3.52 | -1.85 | 1.399 | 3.031", "-2.35 | -1.24 | 0.611 | 1.710", "-1.19 | -0.63 | 0.151 | 0.749", "0.00 | 0.00 | 0.000 | 0.159", "0.25 | 0.13 | 0.006 | 0.090", "0.50 | 0.26 | 0.025 | 0.040", "0.75 | 0.39 | 0.055 | 0.010", "1.00 | 0.53 | 0.096 | 0.000", "1.94 | 1.02 | (0.333) | 0.141", "2.93 | 1.54 | – | 0.601", "3.94 | 2.07 | – | 1.397", "5.02 | 2.64 | – | 2.592"]}, "host_crystal": {"primitive_cell_Å": ["3.0779 0.0000 0.0000", "-1.5390 2.6655 0.0000", "0.0000 0.0000 10.0772"], "supercell_matrix": [[0, 4, 0], [2, -1, -1], [-5, -2, 0]], "nearest_image_Å": 12.3, "means_over_directions_in_r²SCAN": {"optical_permittivity": 6.64, "static_permittivity": 10.0, "mean_longitudinal_optical_phonon_meV": 121}, "masses_of_one_band_and_valley_in_HSE06": {"electron": {"density_of_states": 0.35, "harmonic_mean": 0.34}, "hole": {"density_of_states": 1.6, "harmonic_mean": 0.68}}}, "notes_on_the_results": {"notes_with_values_in_HSE06_unless_they_name_another_method": ["B_C–Be_Si(0) is never the lowest charge (a negative U), by at least 0.27 eV: +2 and -1 are equal at 0.61 eV from the valence band's edge, though their lowest states and its own aren't all on one kind of site."]}, "run_times": ["HSE06 relaxation and search for lower electronic states in our DFT code, 3 runs (160 atoms): 21 to 32 s each on one H100.", "HSE06 in our DFT code: both charges' relaxations, the points of both curves, and the searches for lower electronic states (160 atoms): 182 s on one H100.", "HSE06 relaxation of the perfect supercell, and band edges in the primitive cell, in our DFT code (160 atoms): 12 s on one H200.", "HSE06 electron–phonon couplings with the band edges in our DFT code (160 atoms): 98 s on one H100.", "DD-r²SCAN in our DFT code: both charges' relaxations, the points of both curves, and the searches for lower electronic states (160 atoms): 240 s on one H100.", "DD-r²SCAN relaxation of the perfect supercell, and band edges in the primitive cell, in our DFT code (160 atoms): 15 s on one H100.", "HISS in our DFT code: both charges' relaxations, the points of both curves, and the searches for lower electronic states (160 atoms): 264 s on one H100.", "HISS relaxation of the perfect supercell, and band edges in the primitive cell, in our DFT code (160 atoms): 33 s on one H200.", "r²SCAN in our DFT code: both charges' relaxations, the points of both curves, and the searches for lower electronic states (160 atoms): 802 s on 32 vCPUs (Intel Xeon 6975P-C).", "r²SCAN relaxation of the perfect supercell, and band edges in the primitive cell, in our DFT code (160 atoms): 17 s on 32 vCPUs (AMD EPYC)."]}